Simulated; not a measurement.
{"formula": "Fe2P", "space_group": "P-62m", "property": "the elastic constants, and the bulk, shear and Young's moduli", "method": {"name": "small strains, starting from the crystal as relaxed in revPBE", "program": "our DFT code", "run_in": "revPBE", "as_run": ["Our DFT code strained the relaxed crystal, in revPBE."], "in_general": "The cell is strained slightly along each independent direction, its atoms are relaxed, and the elastic constants are read from the stresses, in the ground state's own method and magnetic order. The moduli are Hill's means for a dense polycrystal at 0 K. They say how a perfect crystal gives at first, and nothing of when it yields or breaks. Our DFT code, VASP or ABINIT gives the forces and stresses, and our own scripts fit the constants to them. Outside our DFT code they also relax the atoms, and they correct VASP's stress for its cutoff."}, "notes": ["Our DFT code strained the relaxed crystal, in revPBE."], "structure": {"cell": {"a": 5.835, "c": 3.444}, "sites": [["Fe", "3f", 0.4093, 0, 0], ["Fe", "3g", 0.7427, 0, 0.5], ["P", "1a", 0, 0, 0], ["P", "2d", "1/3", "2/3", 0.5]], "relaxed_in": "revPBE", "starting_structure": "a measured one from the Crystallography Open Database"}, "values": {"bulk_modulus_in_GPa": 210, "shear_modulus_in_GPa": 94, "Young's_modulus_in_GPa": 244}, "notes_on_the_results": {"notes": ["Elastic constants in GPa (atoms relaxed under strains of about 2%, x along a and y in the plane of a and b): C₁₁ = 336, C₁₂ = 142, C₁₃ = 159, C₃₃ = 300, C₄₄ = 102.", "A polycrystal, by Hill's mean: bulk modulus 210 GPa, shear modulus 93.6 GPa, Young's modulus 244 GPa, Poisson's ratio 0.31."]}, "run_times": {"this_calculation": ["Our DFT code, revPBE relaxation in a fixed cell for the elastic constants, 5 runs (9 atoms, 2,880 k-points, spin-polarised): from 54 s (3 steps) to 14 min (5 steps) on 16 vCPUs, summing to 28 min."]}}